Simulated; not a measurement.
{"formula": "NbNi4Au", "space_group": "F-43m", "property": "Mössbauer parameters", "of": {"nucleus": "197Au"}, "method": {"name": "r²SCAN", "program": "dft", "known_error": "In our tests on ten salts, and no alloy, its splittings missed the measured ones by 0.4 mm/s on average, and by as much where they were small."}, "notes": ["The parameters are for atoms at rest. They are calculated with harder PAW data than usual. Velocities are for the γ ray of 77.3 keV.", "The line was fitted to shifts from −1.47 to +2.45 mm/s, so one outside that range may be further off.", "The values leave out spin–orbit coupling."], "structure": {"cell": {"a": 6.682}, "sites": [["Nb", "4a", 0, 0, 0], ["Ni", "16e", 0.6251, 0.6251, 0.6251], ["Au", "4c", 0.25, 0.25, 0.25]], "relaxed_in": "r²SCAN", "starting_structure": "a calculated one from the Alexandria database"}, "values": {"sites": {"Au": {"isomer_shift_mm_per_s": null, "quadrupole_splitting_mm_per_s": 0}}}, "ground_state": {"method": "r²SCAN", "program": "dft", "energy_above_hull_meV_per_atom": 0, "magnetic_order": "none"}, "notes_on_the_results": {"notes": ["At Au the isomer shift comes out as +2.61 mm/s.", "By Löwdin's projections, Au's d orbitals hold 9.59 electrons. These counts move charge from anions to cations, so they compare only between sites with like neighbours, and to about 0.03 electron.", "The isomer shift is against a source in Pt, from the density at the nucleus by a straight line that is fitted to the measured shifts of 12 sites. It misses those by nearly a fifth of their range, so the shift isn't given as a value."]}, "run_times": {"this_property": ["r²SCAN single point with electric field gradients, 2 runs (6 atoms, 800 eV cutoff): 58 s (14×14×14 k-mesh) and 85 s (17×17×17 k-mesh) on 4 vCPUs (AMD EPYC).", "r²SCAN single point (6 atoms, 11×11×11 k-mesh): 17 s on 4 vCPUs (AMD EPYC).", "Together these used 11 vCPU-minutes."]}}